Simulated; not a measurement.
{"formula": "BaV2O5(SeO3)", "space_group": "Pnma", "property": "relaxed structure and ground state", "method": {"name": "HSEsol", "program": "dft", "in_general": "The crystal is relaxed with density functional theory in a plane-wave PAW code, using HSEsol, a hybrid of PBEsol with a quarter of exact exchange at short range, with spin. DFT starts from a learned potential's guess (PET-MAD or PET-OMat) where that lies near the starting structure, and from the starting structure too where the guess goes far. A few collinear magnetic orders are tried wherever a moment survives, and the relaxation keeps the starting symmetry unless such an order lowers it. All this is at 0 K, for perfectly ordered crystals, without zero-point energy, spin–orbit coupling, a Hubbard U or long-range dispersion forces. Here r²SCAN relaxes each crystal first and searches its magnetic orders. HSEsol then relaxes it again on a coarser k-mesh, and its energy is corrected to the usual mesh by the change that r²SCAN shows between the two. In HSE06, where we tested it, that leaves an error of about 2 meV per atom in an insulator, and up to 20 in a metal. Where both functionals give a crystal no moments and a gap of over 0.15 eV, and r²SCAN shows that the coarser mesh displaces its structure, that is corrected in the same way.", "caveats": ["HSEsol keeps HSE06's screening length, which HSE06's authors chose partly by its agreement with 13 solids' measured band gaps, and this crystal may have been among them."]}, "values": {"volume_Å3_per_atom": 13.76, "density_g_per_cm3": 4.49, "formation_energy_eV_per_atom": -2.251, "band_gap_eV": 3.33, "least_direct_gap_eV": 3.39, "magnetic_order": "none"}, "structure": {"cell": {"a": 13.951, "b": 5.305, "c": 8.927}, "sites": [["Ba", "4c", 0.0785, 0.25, 0.2], ["V", "4c", 0.2866, 0.25, 0.4403], ["V", "4c", 0.3386, 0.25, 0.0319], ["Se", "4c", 0.1022, 0.25, 0.7803], ["O", "4c", 0.2748, 0.25, 0.1877], ["O", "4c", 0.3036, 0.25, 0.6128], ["O", "4c", 0.4495, 0.25, 0.0809], ["O", "4c", 0.4853, 0.25, 0.7356], ["O", "8d", 0.1129, 0.0046, 0.906], ["O", "8d", 0.1932, 0.0135, 0.4228]], "relaxed_in": "HSEsol", "starting_structure": "a measured one from the Crystallography Open Database", "before_relaxation": {"space_group": "Pnma", "cell": {"a": 13.929, "b": 5.379, "c": 8.985}, "sites": [["Ba", "4c", 0.0768, 0.25, 0.1924], ["V", "4c", 0.2851, 0.25, 0.4332], ["V", "4c", 0.3419, 0.25, 0.0232], ["Se", "4c", 0.1009, 0.25, 0.779], ["O", "4c", 0.2772, 0.25, 0.18], ["O", "4c", 0.3011, 0.25, 0.6082], ["O", "4c", 0.4542, 0.25, 0.073], ["O", "4c", 0.4826, 0.25, 0.74], ["O", "8d", 0.1099, 0.0047, 0.9034], ["O", "8d", 0.1913, 0.0127, 0.4135]]}}, "measured": ["Measured at an unlisted temperature: a = 13.929 Å, b = 5.379 Å and c = 8.985 Å (Yeon et al., Inorganic Chemistry, 2011; COD 4327889). The relaxed volume is 1.9% smaller. In the measured cell, the relaxed fractional coordinates put every atom within 0.10 Å of its measured place."], "notes_on_the_results": {"notes": ["Relaxed BaV₂O₅(SeO₃): space group Pnma, 48 atoms in the primitive cell, 13.76 Å³ per atom, 4.49 g/cm³", "Neighbours: Ba has 12 O at 2.66 to 3.22 Å. V1 has 6 O (1 at 1.56, 4 at 1.82 to 1.97 and 1 at 2.26 Å) [VO₆ octahedron, uneven bonds, angles 82 to 101°]. V2 has 4 O (1 at 1.61, 1 at 1.65 and 2 at 1.76 Å) [VO₄ tetrahedron, angles 105 to 113°]. Se has 3 O (1 at 1.64 and 2 at 1.73 Å) [SeO₃ trigonal pyramid]. O1 has 2 V at 1.65 and 2.26 Å (143° apart) and 1 Ba at 2.74 Å. O2 has 1 V at 1.56 Å and 2 Ba at 3.22 Å. O3 has 1 V at 1.61 Å and 1 Ba at 2.66 Å. O4 has 1 Se at 1.64 Å and 2 Ba at 2.82 Å. O5 has 1 Se at 1.73 Å, 1 V at 1.97 Å (Se–O–V 133°) and 2 Ba at 2.97 and 3.14 Å. O6 has 2 V at 1.76 and 1.82 Å (133° apart) and 1 Ba at 2.84 Å. The shortest V–V distance is 3.28 Å and Ba–V 3.61 Å.", "DFT ends in this structure both from the starting structure and from a learned potential's guess. Those two relaxations were in r²SCAN, from whose result HSEsol went on.", "Formation energy: −2.251 eV per atom, from bcc Ba (space group Im-3m), bcc V (space group Im-3m, ferromagnetic in the lowest state that our search found in HSEsol, unlike the real metal), trigonal Se (space group P3_121) and O₂ molecules.", "Magnetism: no moments.", "r²SCAN had relaxed the crystal to 14.17 Å³ per atom.", "Band gap (HSEsol): 3.33 eV, indirect, from the zone-boundary point k = (0, 0.5, 0.5) to Γ. The least direct gap is 3.39 eV, at Γ. On this structure r²SCAN's gap is 2.23 eV, and its least direct gap is 2.30 eV. Here k is in the reciprocal axes of the conventional cell."]}, "run_times": {"this_calculation": ["The learned potential PET-OMat, first guess at the structure, which DFT may not use (48 atoms): 17 s on 4 vCPUs (AMD EPYC).", "r²SCAN single point, 4 runs (48 atoms): from 16 s (16 k-points, spin-polarised) to 29 s (60 k-points) on 16 vCPUs, summing to 78 s.", "r²SCAN single point (48 atoms, 8 k-points): 25 s on 4 vCPUs (AMD EPYC).", "r²SCAN relaxation, 2 runs (48 atoms): 14 s (12 k-points, 8 steps) and 44 s (16 k-points, 10 steps) on 16 vCPUs (AMD EPYC).", "HSEsol relaxation (48 atoms, 8 k-points, 7 steps): 13 min on 32 vCPUs (AMD EPYC).", "r²SCAN single point with band energies, 2 runs (48 atoms, 16 k-points): 29 s (bands at 10 k-points) and 81 s (bands at 47 k-points) on 16 vCPUs (Intel Xeon).", "HSEsol single point with band energies (48 atoms, 20 k-points, bands at 1 k-point): 7.3 min on 32 vCPUs (Intel Xeon).", "Together these used 12 vCPU-hours."]}}